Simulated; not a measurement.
{"fragment": "CH3CH2CH", "formula": "C3H6", "face": "Rh(100)", "about": "Part of a network of reactions for the thermal atomic layer deposition of Rh on itself. The slab was cut from the crystal at rev-vdW-DF2's lattice (a = 3.811 Å), and is 7.6 Å thick, with its lowest 60% of atoms held. In rev-vdW-DF2 its surface energy is 14% above that of the lowest face that was tried, (111). In rev-vdW-DF2's tests of this slab with Cl, CO and an adatom, a finer k-mesh than the energies' moved an energy of adsorption by up to 0.01 eV (0.6%), a wider cell (where the site was the same) by 0.007 eV (0.4%), and more held layers by 0.02 eV (1.1%), where the percentages are of those energies' mean size.", "method": "Plane-wave PAW DFT. rev-vdW-DF2 made the structures and vibrations, from starts that learned potentials proposed, and r²SCAN+rVV10, optB88-vdW and RPBE are single points on those structures. optB88-vdW is close kin to rev-vdW-DF2, so their agreement shows little, and RPBE has no dispersion, so it binds large fragments too weakly. A star marks what is adsorbed. Each fragment is alone in its cell on a clean face, where a film that grows is crowded and rough. Energies are electronic, with no zero-point energy unless they say so. The slab is Rh80, with its lowest 48 atoms held, in a cell of 1.16 nm² by 25 Å, with a dipole correction. Its k-mesh is 2×2 shifted for structures and 3×3 for energies, which are extrapolated from a Gaussian smearing of 0.2 eV. Each energy had a search for lower electronic states. rev-vdW-DF2's also tested for a magnet, and the other methods have spin only where it found one. Free molecules and solids were relaxed in rev-vdW-DF2 too, in cells and meshes of their own, and each method has one cutoff for them and the slab. Atoms count as bonded within 1.22 times the sum of their covalent radii plus 0.1 Å, and hollows of different stacking aren't told apart. Wavenumbers are with the slab held still, so by the reduced mass the stretch of a bond to one of its atoms is too low, by up to about half where that atom is much the lighter.", "search": "The learned potential PET-MAD relaxed 112 starts, which were made by docking it at random sites. It then tried 64 changes to the lowest. Another learned potential relaxed 144 more starts. DFT relaxed 5 of the proposed structures.", "known_errors": ["Against 9 binding energies of H, O and small molecules on Ru, Rh and Ir, derived from measurements, the mean absolute error was 0.33 eV (29% of the mean size) in rev-vdW-DF2, 0.49 (43%) in r²SCAN+rVV10, 0.33 (29%) in optB88-vdW and 0.29 (25%) in RPBE. In rev-vdW-DF2, all of them were too strong. RPBE's error is mostly that of NH₃ and two alkanes, which it binds too weakly or not at all. In rev-vdW-DF2, 7 differences between them of over 0.2 eV (0.61 on average) were 25% off, and 100% had the right sign. So rev-vdW-DF2 missed our pass mark (0.2 eV and 25%, with differences under 50% off and 85% right in sign). Trends between faces are barely tested. No measured case had a halogen, a precursor or a large ligand, or was on Mo or a compound.", "A random 75 early fragments were searched again, about three times as hard and from another seed. In rev-vdW-DF2 that found a state over 0.1 eV lower (3% of a mean formation energy) in 6 of them, by at most 0.8 eV. The larger ones among them had had about 50 to 65 starts on PET-MAD, where later ones have 112."], "formation_energy_eV": {"reaction": "3 CH4(g) → CH3CH2CH* + 3 H2(g)", "rev-vdW-DF2": 1.54, "r²SCAN+rVV10": 1.57, "optB88-vdW": 1.62, "RPBE": 2.66, "range": "1.12 eV, 61% of their mean size (0.08 eV without RPBE)", "signs": "agree"}, "in_rev-vdW-DF2": {"bonded": "C to 4 Rh; H to 2 Rh", "bonds_to_the_slab_Å": {"C1–Rh(s)": [2.04, 2.05, 2.52, 2.52], "H2–Rh(s)": [1.91, 1.91]}, "own_bonds_Å": {"C1–H2": 1.25, "C1–C3": 1.52, "C3–H4": 1.1, "C3–H5": 1.1, "C3–C6": 1.53, "C6–H7": 1.1, "C6–H8": 1.1, "C6–H9": 1.1}, "bader_charge_e": -0.24, "bader_charges_e": {"C1": -0.32, "H2": -0.04, "C3": 0.06, "H4": 0.02, "H5": 0.02, "C6": 0.02, "H7": 0.0, "H8": -0.0, "H9": 0.01}, "work_function_eV": {"clean": 5.37, "with_it": 4.95}, "d_band_centre_of_the_bonded_atoms_when_clean_eV": -1.69, "largest_move_of_a_slab_atom_Å": 0.08, "wavenumbers_cm-1": "44 81 109 184 228 256 392 524 759 818 883 999 1010 1029 1215 1245 1267 1354 1406 1435 1440 1552 2912 2933 2956 2998 3015", "poses_and_their_eV_above_it_on_the_structures_mesh": [["C to 4 Rh; H to 2 Rh", 0.0], ["C to 2 Rh; H to 2 Rh", 0.03], ["C to 2 Rh", 0.1]], "structure_Å": "C1 0.00 0.00 1.27; H2 0.00 -1.24 1.27; C3 -0.03 0.29 2.76; H4 0.03 1.38 2.90; H5 0.89 -0.13 3.22; C6 -1.27 -0.27 3.46; H7 -2.18 0.18 3.05; H8 -1.34 -1.36 3.31; H9 -1.23 -0.08 4.54; Rh(s) 1.38 -1.70 0.02; Rh(s) 1.33 0.99 0.07; Rh(s) -1.38 -1.70 0.03; Rh(s) -1.33 0.99 0.06"}, "run_times": ["a search for a fragment's poses with the learned potential PET-MAD (89 atoms): 765 s on 16 vCPUs (Intel Xeon).", "relaxations with a learned potential, and not DFT (89 atoms): 17 s on one shared H100.", "rev-vdW-DF2 relaxation of a slab, 6 runs (80 to 89 atoms): 67 to 399 s each on 16 vCPUs (Intel Xeon).", "rev-vdW-DF2 single point on a slab, with a search for lower electronic states, 4 runs (80 to 89 atoms): 36 to 1,242 s each on 16 vCPUs (AMD EPYC, Intel Xeon).", "r²SCAN+rVV10 single point on a slab, with a search for lower electronic states, 2 runs (80 to 89 atoms): 157 to 358 s each on 16 vCPUs (AMD EPYC).", "optB88-vdW single point on a slab, with a search for lower electronic states, 2 runs (80 to 89 atoms): 90 to 129 s each on 16 vCPUs (AMD EPYC, Intel Xeon).", "RPBE single point on a slab, with a search for lower electronic states, 2 runs (80 to 89 atoms): 126 to 153 s each on 16 vCPUs (Intel Xeon).", "rev-vdW-DF2 force constants of an adsorbate by finite differences in the DFT code, 2 runs (89 atoms): 694 to 1,030 s each on 16 vCPUs (AMD EPYC, Intel Xeon)."]}